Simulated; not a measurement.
{"formula": "Ba4SeCl6", "space_group": "Imm2", "property": "spin–orbit splittings at the band edges", "method": {"name": "r²SCAN with spin–orbit coupling", "program": "dft", "known_error": "In our tests on 11 semiconductors with no atom heavier than tellurium, r²SCAN's split-off energies were typically 5% under the measured ones (in Carrier and Wei, arXiv:cond-mat/0403409), while its gaps are usually too narrow, and its spin splittings have had only one test against measurement (Sakano et al., arXiv:1205.3005)."}, "notes": ["The bands, and so the gap, were made self-consistent with spin–orbit coupling, with no atom moved.", "Coordinates of k are in the reciprocal axes of the conventional cell.", "The remaining notes are on the crystal's structure and ground state.", "The gap of a halide in r²SCAN+rVV10 is typically 25 to 35% too narrow, by our tests."], "structure": {"cell": {"a": 4.662, "b": 14.936, "c": 9.596}, "sites": [["Ba", "2a", 0, 0, 0], ["Ba", "2b", 0, 0.5, 0.0497], ["Ba", "4d", 0, 0.2224, 0.2756], ["Se", "2a", 0, 0, 0.3262], ["Cl", "4d", 0, 0.1194, 0.7314], ["Cl", "4d", 0, 0.3026, 0.974], ["Cl", "4d", 0, 0.3636, 0.553]], "relaxed_in": "r²SCAN+rVV10", "starting_structure": "a calculated one from the Open Quantum Materials Database"}, "values": {"r²SCAN_gap_without_the_coupling_eV": 3.03, "r²SCAN_gap_with_the_coupling_eV": 3.0, "valence_top_at": "near k = (0.03, 0, 0)", "conduction_bottom_at": "zone-boundary point k = (0, 1, 0)", "valence_spin_splitting_meV": 19, "valence_spin_splitting_coefficient_α_eV_Å": 0.21, "conduction_spin_splitting_meV": 0, "conduction_spin_splitting_coefficient_α_eV_Å": "under 0.05"}, "ground_state": {"method": "r²SCAN+rVV10", "program": "dft", "energy_above_hull_meV_per_atom": 53, "magnetic_order": "none"}, "notes_on_the_results": {"notes": ["Without the coupling, neither edge is a threefold level that lies clear of the other bands, so no split-off energy is given.", "Spins at the valence edge: the band's two branches lie 19 meV apart. The edge lies 0.045 Å⁻¹ from Γ, where time reversal makes them meet, and 3.7 meV higher than the band there. Near Γ they part by 2αk, with a linear coefficient α of 0.21 eV Å along [1 0 0] and next to nothing across it. The spins keep mostly to one axis, along [0 1 0]. Their component along it makes up 100% of their squared length, with each direction of k weighted by its splitting squared. Rashba's pattern makes up 49% of the spins' squared length, with the same weights.", "Spins at the conduction edge: the band's two branches lie within 1 meV of each other. Near the zone-boundary point k = (0, 1, 0) they have no splitting that is linear in k, or one with a coefficient under 0.05 eV Å. The fit gives about 0.020, which is too small to be resolved here."]}, "run_times": {"this_property": ["r²SCAN single point, 2 runs (11 atoms): 15 s (45 k-points) and 29 s (135 k-points) on 4 vCPUs (Intel Xeon).", "r²SCAN single point with band energies, 2 runs (11 atoms, 45 k-points): 17 s (bands at 8 k-points) and 37 s (bands at 46 k-points) on 4 vCPUs (Intel Xeon).", "r²SCAN+SOC single point with band energies (11 atoms, 45 k-points, with a search for the band edges over many further k-points): 56 s on 16 vCPUs (Intel Xeon).", "Together these used 21 vCPU-minutes."]}}